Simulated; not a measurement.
{"formula": "Pb2NbO2(SeO3)2Cl", "space_group": "P2_1", "property": "relaxed structure and ground state", "method": {"name": "PBE+D3", "program": "dft", "in_general": "The crystal is relaxed with density functional theory in a plane-wave PAW code, using PBE+D3, with spin. That is PBE, a GGA functional, with the D3(BJ) correction for dispersion forces. DFT starts from a learned potential's guess (PET-MAD or PET-OMat) where that lies near the starting structure, and from the starting structure too where the guess goes far. A few collinear magnetic orders are tried wherever a moment survives, and the relaxation keeps the starting symmetry unless such an order lowers it. All this is at 0 K, for perfectly ordered crystals, without zero-point energy, spin–orbit coupling or a Hubbard U.", "caveats": ["Spin–orbit coupling, which is left out, may narrow this gap. In our tests on 186 insulators with lead, pooled over methods from PBE and r²SCAN to hybrids and G₀W₀, it took 0.3 eV off the gap in the median, and up to 1.4."]}, "caution": "Some of these results are doubtful; see the notes after them.", "structure": {"cell": {"a": 8.612, "b": 5.449, "c": 10.783, "beta": 111.56}, "sites": [["Pb", "2a", 0.1823, 0, 0.1979], ["Pb", "2a", 0.3051, 0.4731, 0.5196], ["Nb", "2a", 0.3428, 0.477, 0.9345], ["Se", "2a", 0.1206, 0.9741, 0.7989], ["Se", "2a", 0.4889, 0.4623, 0.2734], ["Cl", "2a", 0.1382, 0.9534, 0.4588], ["O", "2a", 0.0863, 0.4247, 0.2657], ["O", "2a", 0.1242, 0.2512, 0.8832], ["O", "2a", 0.1778, 0.7655, 0.9345], ["O", "2a", 0.3212, 0.3957, 0.129], ["O", "2a", 0.3261, 0.5462, 0.7684], ["O", "2a", 0.425, 0.7232, 0.3315], ["O", "2a", 0.4438, 0.2451, 0.3742], ["O", "2a", 0.4675, 0.1687, 0.9587]], "relaxed_in": "PBE+D3", "starting_structure": "a measured one from the Crystallography Open Database", "before_relaxation": {"space_group": "P2_1", "cell": {"a": 8.511, "b": 5.415, "c": 10.73, "beta": 111.75}, "sites": [["Pb", "2a", 0.1832, 0, 0.1984], ["Pb", "2a", 0.3039, 0.458, 0.5168], ["Nb", "2a", 0.341, 0.4547, 0.9334], ["Se", "2a", 0.1165, 0.9561, 0.7982], ["Se", "2a", 0.4852, 0.449, 0.2735], ["Cl", "2a", 0.1339, 0.9346, 0.4528], ["O", "2a", 0.0914, 0.4043, 0.267], ["O", "2a", 0.1236, 0.2253, 0.8846], ["O", "2a", 0.174, 0.7423, 0.9293], ["O", "2a", 0.3194, 0.3875, 0.1291], ["O", "2a", 0.3281, 0.5164, 0.7678], ["O", "2a", 0.4209, 0.701, 0.3358], ["O", "2a", 0.44, 0.2256, 0.3682], ["O", "2a", 0.4679, 0.1475, 0.9633]]}}, "values": {"volume_Å3_per_atom": 16.81, "density_g_per_cm3": 5.85, "formation_energy_eV_per_atom": -1.475, "band_gap_eV": 2.37, "least_direct_gap_eV": 2.47, "magnetic_order": "none"}, "measured": ["Measured at an unlisted temperature: a = 8.511 Å, b = 5.415 Å, c = 10.730 Å and β = 111.75° (Cao et al., Chemical Communications, 2013; COD 7109946). The relaxed volume is 2.5% larger. In the measured cell, the relaxed fractional coordinates put every atom within 0.10 Å of its measured place."], "notes_on_the_results": {"notes": ["Relaxed Pb₂NbO₂(SeO₃)₂Cl: space group P2_1, 28 atoms in the primitive cell, 16.81 Å³ per atom, 5.85 g/cm³", "Neighbours: Pb1 has 5 O at 2.55 to 2.81 Å and 1 Cl at 2.98 Å [1 more O at 3.10 Å]. Pb2 has 6 O at 2.52 to 2.93 Å and 2 Cl at 2.94 and 3.13 Å. Nb has 6 O at 1.78 to 2.22 Å [NbO₆ octahedron, uneven bonds, angles 76 to 103°]. Se1 and Se2 have 3 O at 1.68 to 1.77 Å [SeO₃ trigonal pyramid]. Cl has 3 Pb (1 at 2.94, 1 at 2.98 and 1 at 3.13 Å). O1 has 1 Se at 1.68 Å and 2 Pb at 2.65 and 2.71 Å. O2 and O4 have 1 Se at 1.73 to 1.76 Å, 1 Nb at 2.14 to 2.22 Å (Se–O–Nb 118 to 119°) and 1 Pb at 2.70 to 2.81 Å. O3 has 1 Se at 1.77 Å and 1 Nb at 2.12 Å (Se–O–Nb 117°). O5 has 1 Nb at 1.78 Å and 1 Pb at 2.65 Å (Nb–O–Pb 159°). O6 and O7 have 1 Se at 1.72 to 1.74 Å and 3 Pb at 2.52 to 2.93 Å. O8 has 2 Nb at 1.93 and 1.96 Å (148° apart). The shortest Nb–Nb distance is 3.73 Å.", "Formation energy: −1.475 eV per atom, from fcc Pb (space group Fm-3m), bcc Nb (space group Im-3m), trigonal Se (space group P3_121), Cl₂ molecules and O₂ molecules.", "Magnetism: no moments survive from a start with parallel spins.", "Band gap (PBE+D3): 2.37 eV, indirect, from a point near k = (0, 0.38, 0.5) to Γ. The least direct gap is 2.47 eV, at the zone-boundary point k = (0, 0, 0.5). Spin–orbit coupling, which is left out, may narrow this gap. In our tests on 186 insulators with lead, pooled over methods from PBE and r²SCAN to hybrids and G₀W₀, it took 0.3 eV off the gap in the median, and up to 1.4. Here k is in the reciprocal axes of the conventional cell."], "on_the_method": {"caveats": ["D3's coefficients change steeply with this crystal's size, which may have given it a false cell, energy, modulus or magnetic order."]}}, "run_times": {"this_calculation": ["The learned potential PET-MAD, first guess at the structure, which DFT may not use (28 atoms): 14 s on 4 vCPUs (AMD EPYC).", "PBE+D3 single point (28 atoms, 24 k-points, spin-polarised): 30 s on 4 vCPUs (AMD EPYC).", "PBE+D3 relaxation, 3 runs (28 atoms): from 17 s (24 k-points, 11 steps) to 33 s (24 k-points, 6 steps) on 16 vCPUs, summing to 69 s.", "PBE+D3 single point with band energies (28 atoms, 24 k-points, bands at 58 k-points): 28 s on 16 vCPUs (Intel Xeon).", "PBE+D3 single point with band energies (28 atoms, 24 k-points, bands at 19 k-points): 21 s on 4 vCPUs (AMD EPYC).", "s-dftd3, D3 dispersion energies at several volumes (28 atoms): 1 s on 4 vCPUs (AMD EPYC).", "Together these used 30 vCPU-minutes."]}}